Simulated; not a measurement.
{"formula": "Y3Au4Sn2Si2", "space_group": "Immm", "property": "Mössbauer parameters", "of": {"nucleus": "119Sn"}, "method": {"name": "r²SCAN", "program": "dft", "known_error": "In our tests its isomer shifts missed 27 measured ones by 0.12 mm/s on average, and its splittings were typically a quarter off, and too large for tin(II)."}, "notes": ["The parameters are for atoms at rest. Velocities are for the γ ray of 23.87 keV. The splitting has the sign of eQVzz, for the excited level's tabulated quadrupole moment Q of −132 mb (Stone, IAEA, INDC(NDS)-0833, 2021).", "The isomer shift is against CaSnO₃ or SnO₂, from the density at the nucleus by a straight line that is fitted to the measured shifts of 27 sites. How well it ranks similar crystals hasn't been tested.", "Spin–orbit coupling is left out, which can move the gradients at and beside Au and Sn. In our tests it moved some heavy elements' by next to nothing, and Bi's in Bi₂Se₃ by over half."], "values": {"sites": {"Sn": {"isomer_shift_mm_per_s": 1.68, "quadrupole_splitting_mm_per_s": -0.82, "Vzz_1e21_V_per_m2": 9.3, "asymmetry": 0.61, "Vzz_axis": "along b"}}}, "structure": {"cell": {"a": 4.413, "b": 7.042, "c": 14.958}, "sites": [["Y", "2a", 0, 0, 0], ["Y", "4j", 0.5, 0, 0.3792], ["Au", "8l", 0, 0.3004, 0.3501], ["Sn", "4i", 0, 0, 0.2204], ["Si", "4h", 0, 0.1705, 0.5]], "relaxed_in": "r²SCAN", "starting_structure": "a calculated one from the Open Quantum Materials Database"}, "ground_state": {"method": "r²SCAN", "program": "dft", "energy_above_hull_meV_per_atom": 39, "magnetic_order": "none"}, "notes_on_the_results": {"notes": ["By Löwdin's projections, Sn's valence shell holds 1.48 s and 3.30 p electrons, of which the p orbital along the axis of Vzz holds 1.04 electrons, and the two across it 1.13 each on average. These counts move charge from anions to cations, so they compare only between sites with like neighbours, and to about 0.03 electron. In our tests an imbalance of under 0.2 electron followed the gradient poorly. In a few test crystals an s electron was worth about +3.6 mm/s of shift, and a p electron −0.4."]}, "run_times": {"this_property": ["r²SCAN single point with electric field gradients, 2 runs (11 atoms): 10 s (432 k-points) and 15 s (960 k-points) on 16 vCPUs (AMD EPYC).", "r²SCAN single point (11 atoms, 432 k-points): 12 s on 16 vCPUs (AMD EPYC).", "Together these used 9.9 vCPU-minutes."]}}